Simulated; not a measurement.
{"formula": "Cs4Ca3H10", "space_group": "I4/mmm", "property": "relaxed structure and formation energy", "method": {"name": "r²SCAN", "program": "dft", "known_error": "On compounds other than oxides and halides in our tests, it missed measured formation enthalpies by 0.06 eV per atom and volumes by 1.6% on average. Its competing phases and elements may have used any of our builds. Put on one zero, their energies agreed within 0.13 meV per atom in nine of ten, but about one magnetic run in fifty ended in another state."}, "notes": ["A learned potential took the relaxation's first steps, and DFT finished it. No distortion of lower symmetry was looked for, except any that an order of spins or orbitals brings, so the crystal may be unstable against one.", "The hull is built from a list of measured and predicted phases of these elements, in the same method. Most of those were relaxed by a learned potential and then loosely by DFT, which in a few left the potential's cell as it was.", "The formation energy leaves out zero-point energy, which matters with so much hydrogen.", "A label such as Cs1 counts that element's sites, in the structure's order.", "The formation energy is relative to bcc Cs, fcc Ca and H₂ molecules.", "Our list of phases has no other structure of this formula, so none was compared.", "The gap in r²SCAN is typically 20 to 30% too narrow, by our tests."], "values": {"formation_energy_eV_per_atom": -0.484, "energy_above_hull_meV_per_atom": 4, "cohesive_energy_eV_per_atom": 2.39, "band_gap_eV": 3.46, "gap_is_direct": true, "least_direct_gap_eV": 3.46, "density_g_per_cm3": 3.06, "volume_Å3_per_atom": 21.1, "magnetic_order": "none", "dimensions_of_bonding": 3, "is_polar": false, "nearest_neighbours_Å": {"Ca–H": 2.29, "Cs–H": 3.16}, "neighbours": {"Cs1": "9 H (1 at 3.16, 4 at 3.24 and 4 at 3.25 Å)", "Cs2": "12 H (8 at 3.25 and 4 at 3.27 Å) [CsH₁₂ cuboctahedron]", "Ca1 and Ca2": "6 H at 2.29 to 2.31 Å [CaH₆ octahedron]", "H1, H2 and H4": "2 Ca at 2.30 to 2.31 Å (180° apart) and 4 Cs at 3.24 to 3.27 Å", "H3": "1 Ca at 2.29 Å and 5 Cs (1 at 3.16 and 4 at 3.25 Å)"}, "shortest_distances_of_other_pairs_Å": {"Cs–Ca": 3.98}, "lowest_mixture_of_other_formulas": [{"formula": "Cs2CaH4", "space_group": "I4/mmm", "share_of_atoms": 0.824, "formation_energy_eV_per_atom": -0.448, "structure_is_from": "the Materials Project"}, {"formula": "CaH2", "space_group": "Pnma", "share_of_atoms": 0.176, "formation_energy_eV_per_atom": -0.673, "structure_is_from": "the Materials Project"}], "energy_above_that_mixture_meV_per_atom": 4}, "structure": {"cell": {"a": 4.598, "c": 33.935}, "sites": [["Cs", "4e", 0, 0, 0.2966], ["Cs", "4e", 0, 0, 0.4321], ["Ca", "2a", 0, 0, 0], ["Ca", "4e", 0, 0, 0.136], ["H", "4c", 0, 0.5, 0], ["H", "4e", 0, 0, 0.0678], ["H", "4e", 0, 0, 0.2034], ["H", "8g", 0, 0.5, 0.1362]], "relaxed_in": "r²SCAN", "before_relaxation": {"source": "a calculated one from the Alexandria database", "space_group": "I4/mmm", "cell": {"a": 4.593, "c": 33.857}, "sites": [["Cs", "4e", 0, 0, 0.2965], ["Cs", "4e", 0, 0, 0.4319], ["Ca", "2a", 0, 0, 0], ["Ca", "4e", 0, 0, 0.1363], ["H", "4c", 0, 0.5, 0], ["H", "4e", 0, 0, 0.068], ["H", "4e", 0, 0, 0.204], ["H", "8g", 0, 0.5, 0.1365]]}}, "notes_on_the_results": {"notes": ["Through its 6 H, Ca1 shares corners with 6 Ca (Ca–H–Ca 180°). Through its 6 H, Ca2 shares corners with 5 Ca (Ca–H–Ca 180°). That count leaves out Cs.", "The relaxed crystal is itself among the listed phases, one from Alexandria.", "No moments survive from a start with parallel spins.", "The band gap is direct, at the zone-boundary point k = (0.5, 0, 0.5). Here k is in the reciprocal axes of the conventional cell."]}, "run_times": {"relaxation_and_ground_state": ["The learned potential PET-MAD, first guess at the structure, which DFT may not use (17 atoms): 15 s on 4 vCPUs (Intel Xeon).", "r²SCAN single point, 2 runs (17 atoms): 9 s (25 k-points, spin-polarised) and 10 s (128 k-points) on 4 vCPUs (Intel Xeon).", "r²SCAN relaxation (17 atoms, 25 k-points, 4 steps): 8 s on 4 vCPUs (Intel Xeon).", "r²SCAN single point with band energies (17 atoms, 25 k-points, bands at 50 k-points): 7 s on 16 vCPUs (AMD EPYC).", "r²SCAN single point with band energies, 2 runs (17 atoms, 25 k-points): 10 s (bands at 10 k-points) and 11 s (bands at 24 k-points) on 4 vCPUs (Intel Xeon).", "Together these used 6.1 vCPU-minutes."]}}